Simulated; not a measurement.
{"formula": "SrCrO3", "space_group": "P2_1/m", "property": "Bader charges", "method": {"name": "r²SCAN+U (U = 1 eV on Cr), with Bader's analysis of the density", "program": "our DFT code", "known_error": "In our tests on over 100 crystals, our DFT code's and VASP's mean charges of an element differed by 0.01 e in the median, and by about 0.3 e at most, in perchlorates, where our DFT code's match a calculation with all the electrons."}, "notes": ["Sites are numbered by element in the order of the structure's list, and are given only where an element's atoms differ by 0.05 e or more.", "A Bader charge is not an oxidation state: in a salt it's usually smaller, and in an alloy it also counts how the atoms share the space.", "Our own script averages the atoms' charges, and gives any maximum of the density on a bond between two like atoms of a non-metal or metalloid to those atoms.", "The remaining notes are on the crystal's structure and ground state.", "r²SCAN+U can choose the wrong magnetic order, or give one to a crystal that really has none.", "With a U, an order of the d orbitals can distort a crystal far more than it really does."], "values": {"mean_charges_e": {"Sr": 1.64, "Cr": 2.05, "O": -1.23}, "charges_of_unlike_sites_e": {"O1": -1.25, "O2": -1.2, "O3": -1.23, "O4": -1.27, "O5": -1.19, "O6": -1.24}, "mean_basin_volumes_Å3": {"Sr": 15.4, "Cr": 6.6, "O": 11.9}}, "structure": {"cell": {"a": 5.43, "b": 13.416, "c": 5.435, "beta": 119.17}, "sites": [["Sr", "2e", 0.0028, 0.25, 0.9825], ["Sr", "4f", 0.3352, 0.0944, 0.6593], ["Cr", "2a", 0, 0, 0], ["Cr", "4f", 0.3335, 0.6553, 0.6802], ["O", "2e", 0.514, 0.25, 0.0087], ["O", "2e", 0.5188, 0.25, 0.4773], ["O", "2e", 0.974, 0.25, 0.4734], ["O", "4f", 0.159, 0.5811, 0.3274], ["O", "4f", 0.1599, 0.5806, 0.8346], ["O", "4f", 0.3402, 0.0817, 0.167]], "relaxed_in": "r²SCAN+U (U = 1 eV on Cr)", "starting_structure": "a calculated one from the Materials Project"}, "ground_state": {"method": "r²SCAN+U", "program": "our DFT code", "energy_above_hull_meV_per_atom": 36, "magnetic_order": "antiferromagnetic"}, "notes_on_the_results": {"notes": ["The remaining notes are on the crystal's structure and ground state.", "The crystal's relaxation began in space group P6_3/mmc with 30 atoms in the primitive cell, and didn't keep that symmetry.", "In our tests on oxides of tetravalent or pentavalent Cr, so narrow a gap in r²SCAN with a U was typically a quarter of HSE06's. So it may be several times too narrow, though the only one that we could set against measurement was too wide."]}, "run_times": {"this_property": ["Our DFT code, r²SCAN+U single point with Bader charges (60 atoms, 72 k-points, spin-polarised): 3.9 min on 16 vCPUs (AMD EPYC)."]}}